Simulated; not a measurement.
{"formula": "InAsS", "space_group": "P2_1/m", "property": "Seebeck coefficient against doping and temperature", "of": {"carriers": "holes"}, "method": {"name": "Boltzmann equation at a constant relaxation time, on HSE06's bands with spin–orbit coupling, as our own script fitted them to its levels and r²SCAN's", "program": "The DFT code and BoltzTraP2 26.3.1", "known_error": "In our tests on five undoped semimetals at 300 K, it had the wrong sign in two, and missed the measured coefficients by 8 to 79 μV/K, while it gave another, Fe₂VAl, a false gap of about 1 eV. In later tests with the DFT code on ScAs and WSi₂, whose bands overlap by over 1 eV, it had the right signs, and missed their small coefficients by up to 7 μV/K. Our only test on a doped crystal whose bands overlap by over 0.1 eV in r²SCAN was Cu₃SbSe₄, which is really a semiconductor, and there it missed measured coefficients by up to 370 μV/K."}, "notes": ["BoltzTraP2 interpolated the bands from 602 k-points that symmetry leaves distinct, and misses further points near the edges by about 7 meV.", "Each mass is that of one parabolic band with as many holes and the same conductivity or Seebeck coefficient. Those are of the holes alone, and count the undoped crystal's own among them.", "While one sign of carrier conducts, the coefficient depends on how the relaxation time changes with energy, and not on its length. The second set of values has scattering in proportion to the density of states, which in doped crystals missed measurements by more, nearly always falling short, and sometimes had the wrong sign. Among undoped semimetals it had the measured sign in CoSi, NbP, NbAs, TaAs and ScAs, but on r²SCAN's bands not in Fe₂VAl.", "Doping only moves the Fermi level in the static crystal's bands, which is crude at 10²¹ per cm³. Phonon drag and polarons are left out, and whether the crystal can be so doped or so heated isn't calculated."], "caution": "Some of these results are doubtful; see the notes after them.", "values": {"net_doping_per_cm3": [1e+18, 1e+19, 1e+20, 1e+21], "seebeck_coefficient_microvolt_per_K": {"300 K": [11, 20, 44, null], "600 K": [4, 11, 54, null], "900 K": [-12, -7, 36, null]}, "seebeck_coefficient_with_scattering_by_density_of_states_microvolt_per_K": {"300 K": [75, 68, -2, null], "600 K": [54, 52, 32, null], "900 K": [51, 51, 45, null]}, "seebeck_coefficient_by_axis_microvolt_per_K": {"best conducting": {"300 K": [58, 59, 46, null], "600 K": [71, 73, 73, null], "900 K": [67, 70, 80, null]}, "second": {"300 K": [33, 42, 47, null], "600 K": [17, 37, 70, null], "900 K": [-36, -10, 62, null]}, "third": {"300 K": [-192, -206, -73, null], "600 K": [-209, -232, -293, null], "900 K": [-184, -211, -306, null]}}, "conductivity_over_relaxation_time_1e18_per_ohm_m_s": {"300 K": [11, 11, 19, null], "600 K": [16, 16, 21, null], "900 K": [23, 23, 25, null]}, "conductivity_over_relaxation_time_by_axis_1e18_per_ohm_m_s": {"best conducting": {"300 K": [19, 20, 37, null], "600 K": [26, 27, 40, null], "900 K": [36, 36, 45, null]}, "second": {"300 K": [8.9, 9.3, 18, null], "600 K": [13, 13, 19, null], "900 K": [19, 19, 22, null]}, "third": {"300 K": [5.3, 4.4, 0.93, null], "600 K": [9.2, 8.4, 3.0, null], "900 K": [14, 13, 7.5, null]}}, "undoped_seebeck_coefficient_microvolt_per_K": {"300 K": 11, "600 K": 3, "900 K": -13}, "undoped_seebeck_coefficient_with_scattering_by_density_of_states_microvolt_per_K": {"300 K": 76, "600 K": 54, "900 K": 51}, "undoped_seebeck_coefficient_by_axis_microvolt_per_K": {"best conducting": {"300 K": 58, "600 K": 71, "900 K": 67}, "second": {"300 K": 32, "600 K": 14, "900 K": -40}, "third": {"300 K": -190, "600 K": -206, "900 K": -180}}, "undoped_conductivity_over_relaxation_time_1e18_per_ohm_m_s": {"300 K": 11, "600 K": 16, "900 K": 23}, "undoped_conductivity_over_relaxation_time_by_axis_1e18_per_ohm_m_s": {"best conducting": {"300 K": 19, "600 K": 26, "900 K": 36}, "second": {"300 K": 8.9, "600 K": 13, "900 K": 19}, "third": {"300 K": 5.4, "600 K": 9.2, "900 K": 14}}, "undoped_carriers_of_each_sign_per_cm3": {"300 K": 2.9e+19, "600 K": 5.5e+19, "900 K": 9.1e+19}, "fermi_level_below_the_valence_band_top_eV": {"300 K": [0.09, 0.1, 0.2, null], "600 K": [0.12, 0.12, 0.19, null], "900 K": [0.14, 0.14, 0.2, null]}, "conductivity_mass_in_electron_masses": {"300 K": [0.096, 0.098, 0.15, null], "600 K": [0.13, 0.14, 0.17, null], "900 K": [0.17, 0.17, 0.19, null]}, "seebeck_mass_in_electron_masses": {"300 K": [0.27, 0.27, 0.34, null], "600 K": [0.3, 0.31, 0.34, null], "900 K": [0.34, 0.34, 0.35, null]}, "highest_power_factor_over_relaxation_time_1e10_W_per_m_K2_s": {"300 K": 4.4, "600 K": 8.5, "900 K": 14}, "doping_at_that_power_factor_per_cm3": {"300 K": 1e+20, "600 K": 2e+20, "900 K": 8e+20}, "seebeck_coefficient_at_that_power_factor_microvolt_per_K": {"300 K": 45, "600 K": 55, "900 K": 46}, "overlap_of_these_bands_eV": 0.1}, "structure": {"cell": {"a": 3.993, "b": 3.859, "c": 8.482, "beta": 94.36}, "sites": [["In", "2e", 0.2771, 0.25, 0.1715], ["As", "2e", 0.2983, 0.25, 0.485], ["S", "2e", 0.2272, 0.25, 0.8705]], "relaxed_in": "r²SCAN+rVV10", "starting_structure": "a calculated one from the Alexandria database"}, "ground_state": {"method": "r²SCAN+rVV10", "program": "dft", "energy_above_hull_meV_per_atom": 47, "magnetic_order": "none"}, "notes_on_the_results": {"notes": ["The bands are r²SCAN's, corrected by a fit to HSE06's own levels at 74 k-points. Near the edges the fit misses a point that is left out of it by about 16 meV, on average.", "The bands have an overlap of 0.10 eV, against an overlap of 0.19 eV in r²SCAN with spin–orbit coupling. A narrow gap or an overlap can change much with the method, and these results with it.", "Within 0.3 eV of their top, the valence bands have maxima at a point near k = (0.5, 0.04, 0) (2 valleys). Here k is in the reciprocal axes of the conventional cell. Valleys with a barrier of under 15 meV between them count as one.", "If the real crystal has a gap, even HSE06 may leave it too narrow or closed, since the structure was relaxed without one, which can move the bonds that set it.", "The undoped crystal's own electrons and holes change the coefficient by 10 μV/K or more up to 10¹⁹ per cm³ at 300 K, up to 10²⁰ at 600 K and up to 10²⁰ at 900 K, and the second set's often at heavier doping and lower temperature too. Those values, of which some even have their sign reversed, hang on the overlap, and on giving electrons and holes the same relaxation time.", "The undoped values hang on the overlap, and the coefficient above all on the assumption that electrons and holes have the same relaxation time. At 900 K the two sets disagree even in its sign, so the bands alone don't settle it.", "A null Seebeck coefficient at one doping is where the Fermi level would lie over 0.5 eV beyond the overlap, which wasn't calculated.", "The values without an axis are for grains of all orientations side by side. In so low a symmetry the axes are the conductivity's principal ones, which are found anew at each doping and temperature. It can conduct under 5% as well along the third as it does at best, so the coefficient there is of little use, and a few carriers of the other sign can set it.", "The highest power factor is sought among the dopings of 10¹⁷ to 10²¹ per cm³ that give the coefficient the carriers' own sign, and leave the Fermi level within 0.5 eV of the overlap. At 900 K it is still rising at one of those limits. At 300, 600 and 900 K its coefficient is under 100 μV/K in size, so the carriers' own conduction of heat would leave a poor thermoelectric.", "The remaining notes are on the crystal's structure and ground state.", "The crystal's strongest bonds, judged by their lengths, formed layers before its relaxation, and now form a three-dimensional network.", "Started from a learned potential's guess instead, DFT relaxes the crystal into another form, with space group P2_1/m and 23.85 Å³ per atom, which is 15 meV per atom lower, and which the energy above the hull doesn't count."]}, "run_times": {"this_property": ["r²SCAN single point (6 atoms, 64 k-points): 13 s on 4 vCPUs (AMD EPYC 7R43).", "r²SCAN single point, 2 runs (6 atoms): 11 s (294 k-points) and 16 s (700 k-points) on 4 vCPUs (AMD EPYC).", "r²SCAN single point with band energies, 2 runs (6 atoms, 360 k-points): 9 s (bands at 470 k-points) and 16 s (bands at 1,588 k-points) on 16 vCPUs (AMD EPYC).", "r²SCAN single point with band energies, 2 runs (6 atoms, 360 k-points): 13 s (bands at 45 k-points) and 15 s (bands at 38 k-points) on 4 vCPUs (AMD EPYC).", "r²SCAN+SOC single point with band energies, 8 runs (6 atoms, 432 k-points): from 13 s (bands at 18 k-points) to 26 s (bands at 131 k-points) on 16 vCPUs (AMD EPYC), summing to 2.7 min.", "Gaussian-process model of a hybrid's correction to the bands, 4 runs: 1 to 2 s each on 4 vCPUs (AMD EPYC), summing to 7 s.", "HSE06+SOC single point with band energies, 3 runs (6 atoms, 50 k-points, light settings): from 44 s (bands at 22 k-points) to 56 s (bands at 17 k-points) on 16 vCPUs (AMD EPYC), summing to 2.5 min.", "BoltzTraP2, band interpolation and Boltzmann transport (6 atoms, 3 bands, 602 irreducible k-points): 8 s on 4 vCPUs (AMD EPYC).", "BoltzTraP2, band interpolation and search for valleys (6 atoms, 3 bands, 602 irreducible k-points): 7 s on 4 vCPUs (AMD EPYC).", "Together these used 96 vCPU-minutes."]}}